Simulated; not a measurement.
{"formula": "Na7U5Si4O24", "space_group": "P-1", "property": "orbital make-up of the electronic states", "method": {"name": "r²SCAN+U (U = 1 eV on uranium), with Löwdin's projections of the states", "program": "dft", "known_error": "We haven't tested it with a U on an f shell, and without a U another choice of orbitals often changes a share by 10 to 60% of itself, and typically moves a centre by 0.1 eV, or by 0.3 for an early metal's d and 0.7 for a metal's p."}, "notes": ["The DFT code projects the states on free atoms' orbitals, made orthogonal by Löwdin's method, and our own script averages over energy, so counts and shares are approximate.", "A shell's centre is the mean energy of the middle 80% of its filled states, over all its element's atoms, and its marks are the means around their 10% and 90% points. Its count includes its share of the bonds, so a formally empty shell has one too.", "What a shell has below the lowest energy that is counted, as in the 2s bands of N, O and F, is left out, so its count can be short.", "Energies are from the valence-band top, and states are counted down to −12 eV. A shell may have gaps between its marks, so its centre is a mean and needn't be a level. Weight in a distant band can pull a mark far out, and the centre too.", "The U lowers the filled states of the shell that it acts on and raises the empty ones, so these figures depend on its size.", "In reality the 5f states of U are much changed by spin–orbit coupling and by correlation, which are left out, so their figures are only a rough guide.", "The shares of the highest filled and the lowest empty state are means over any states that are degenerate with them. Those within 0.3 eV can differ, since a flatter band nearby can outweigh that state.", "The rest of the states lies in shells that aren't named, such as most elements' outer s, or in no orbital, as between the atoms. Most metals' empty p shells aren't projected on, so their neighbours' counts and shares take in part of that weight.", "The d shell of U is wide enough to take in part of the neighbours' states, so its weight in the filled states can be too high.", "The remaining notes are on the crystal's structure and ground state.", "The ground state's moments on uranium are the spins alone, without the orbital moments that spin–orbit coupling brings. The real moments on uranium, and their order, may be quite different, or they may vanish.", "In our tests on UO₂, CeO₂ and CeF₃, the gap in r²SCAN+U was about 1 to 3 eV too narrow (against the measured gaps in Chen and Kaltsoyannis, J. Phys. Chem. C 126, 11426, 2022; Lukens et al., Chemical Science, 2023; and Itoh et al., Journal of Luminescence, 2009).", "With spin–orbit coupling a gap in r²SCAN+U is usually too narrow, so it needn't be nearer the real one than the gap without.", "r²SCAN+U can choose the wrong magnetic order, or give one to a crystal that really has none."], "caution": "The crystal's structure or ground state is in some doubt; see the notes after the results.", "structure": {"cell": {"a": 6.837, "b": 6.971, "c": 11.849, "alpha": 95.43, "beta": 98.19, "gamma": 91.05}, "sites": [["Na", "1a", 0, 0, 0], ["Na", "2i", 0.2388, 0.4776, 0.0219], ["Na", "2i", 0.2367, 0.5032, 0.5576], ["Na", "2i", 0.2452, 0.011, 0.5503], ["U", "1d", 0.5, 0, 0], ["U", "2i", 0.0512, 0.71, 0.2699], ["U", "2i", 0.328, 0.2156, 0.2835], ["Si", "2i", 0.1504, 0.8062, 0.761], ["Si", "2i", 0.4947, 0.2804, 0.7697], ["O", "2i", -0.0014, 0.3796, 0.2485], ["O", "2i", 0.0077, 0.04, 0.2895], ["O", "2i", 0.0086, 0.7045, 0.1055], ["O", "2i", 0.0927, 0.7164, 0.4339], ["O", "2i", 0.2394, 0.8739, 0.8953], ["O", "2i", 0.2752, 0.2868, 0.7033], ["O", "2i", 0.3109, 0.1493, 0.1067], ["O", "2i", 0.3339, 0.7776, 0.6898], ["O", "2i", 0.3522, 0.2614, 0.444], ["O", "2i", 0.368, 0.5289, 0.2395], ["O", "2i", 0.3811, 0.894, 0.2865], ["O", "2i", 0.4937, 0.2563, 0.9071]], "relaxed_in": "r²SCAN+U (U = 1 eV on uranium)", "starting_structure": "a calculated one from the Materials Project"}, "values": {"filled_shells": {"U 6d": {"electrons_per_atom": 1.6, "centre_eV": -4.98, "lower_mark_eV": -6.9, "upper_mark_eV": -3.4}, "U 5f": {"electrons_per_atom": 2.6, "centre_eV": -2.35, "lower_mark_eV": -4.8, "upper_mark_eV": -0.1}, "Si 3p": {"electrons_per_atom": 0.9, "centre_eV": -5.9, "lower_mark_eV": -6.7, "upper_mark_eV": -4.0}, "O 2p": {"electrons_per_atom": 4.8, "centre_eV": -4.1, "lower_mark_eV": -6.4, "upper_mark_eV": -2.5}}, "shares_within_0.3_eV_of_the_valence_band_top_percent": {"U 5f": 98, "O 2p": 2}, "shares_within_0.3_eV_of_the_conduction_band_bottom_percent": {"U 5f": 89, "O 2p": 7, "U 6d": 1, "the rest": 3}, "shares_of_the_highest_filled_state_percent": {"U 5f": 97, "O 2p": 2}, "shares_of_the_lowest_empty_state_percent": {"U 5f": 83, "O 2p": 9, "U 6d": 3, "the rest": 5}, "other_spins_edge_below_the_valence_band_top_eV": 0.89, "other_spins_edge_above_the_conduction_band_bottom_eV": 0.06, "top_and_bottom_have_opposite_spins": false}, "ground_state": {"method": "r²SCAN+U", "program": "dft", "energy_above_hull_meV_per_atom": 0, "magnetic_order": "ferrimagnetic", "kind_of_order_is_decided_in_this_method": false}, "notes_on_the_results": {"notes": ["The remaining notes are on the crystal's structure and ground state.", "The magnetic order is undecided, since the lowest states are too close to rank with confidence.", "The electrons with a U may settle in several states, and this is the lowest that a search found in this cell.", "The ground state's band edges weren't searched for again with spin–orbit coupling, so its gap with that may be too wide."]}, "run_times": {"this_property": ["r²SCAN+U single point with density of states (40 atoms, 48 k-points, 320-point k-mesh for the density of states, spin-polarised): 12 min on 16 vCPUs (AMD EPYC)."]}}